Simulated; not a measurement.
{"formula": "CsKSnO3", "space_group": "Cmcm", "property": "band gap", "method": {"name": "HSE06, without phonons or spin–orbit coupling, but for the values that name the coupling", "program": "dft", "known_error": "In our tests on 31 oxides and halides of Zn, Cd, Ga, In, Ge, Sn or Sb, HSE06's gap was nearly always narrower than the measured one, by 0.55 eV on average."}, "notes": ["The change that spin–orbit coupling makes to the gap is from HSE06 made self-consistent with it.", "Coordinates of k are in the reciprocal axes of the conventional cell."], "values": {"band_gap_eV": 3.81, "gap_type": "indirect", "valence_top_at": "zone-boundary point k = (0, 1, 0)", "conduction_bottom_at": "Γ", "least_direct_gap_eV": 3.87, "least_direct_gap_at": "Γ", "band_gap_with_spin_orbit_eV": 3.81, "least_direct_gap_with_spin_orbit_eV": 3.87}, "structure": {"cell": {"a": 6.476, "b": 12.47, "c": 5.894}, "sites": [["Cs", "4c", 0, 0.2408, 0.25], ["K", "4c", 0, 0.9137, 0.25], ["Sn", "4c", 0, 0.5498, 0.25], ["O", "4c", 0, 0.7056, 0.25], ["O", "8e", 0.2961, 0, 0]], "relaxed_in": "r²SCAN", "starting_structure": "a calculated one, made by putting other elements into a structure from the Materials Project or the Crystallography Open Database and relaxing it with the learned potential PET-OMat"}, "ground_state": {"method": "r²SCAN", "program": "dft", "energy_above_hull_meV_per_atom": 7, "band_gap_eV": 2.82, "band_gap_with_spin_orbit_eV": 2.82, "magnetic_order": "none"}, "notes_on_the_results": {"notes": ["The remaining notes are on the crystal's structure and ground state.", "The crystal lies 7 meV per atom above another structure of this formula, one from Alexandria in space group C2/c."]}, "run_times": {"this_property": ["HSE06 single point with band energies, 2 runs (12 atoms): 8 s (3×3×3 k-mesh, bands at 1 k-point) and 27 s (48 k-points, bands at 3 k-points) on 16 vCPUs (Intel Xeon).", "HSE06+SOC single point with band energies (12 atoms, 3×3×3 k-mesh, bands at 1 k-point): 70 s on 16 vCPUs (Intel Xeon).", "Together these used 28 vCPU-minutes."]}}